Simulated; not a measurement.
{"formula": "K2ThI2Br4", "space_group": "I4/mmm", "property": "band gap", "method": {"name": "HSE06, without phonons or spin–orbit coupling, but for the values that name the coupling", "program": "dft"}, "notes": ["The change that spin–orbit coupling makes to the gap is from HSE06 made self-consistent with it."], "values": {"band_gap_eV": 4.61, "gap_type": "direct", "valence_top_at": "Γ", "conduction_bottom_at": "Γ", "least_direct_gap_eV": 4.61, "band_gap_with_spin_orbit_eV": 4.34, "least_direct_gap_with_spin_orbit_eV": 4.34}, "structure": {"cell": {"a": 7.703, "c": 11.914}, "sites": [["K", "4d", 0, 0.5, 0.25], ["Th", "2a", 0, 0, 0], ["I", "4e", 0, 0, 0.2593], ["Br", "8h", 0.2574, 0.2574, 0]], "relaxed_in": "r²SCAN+rVV10", "starting_structure": "a calculated one from the Alexandria database"}, "ground_state": {"method": "r²SCAN+rVV10", "program": "dft", "energy_above_hull_meV_per_atom": 55, "band_gap_eV": 4.0, "band_gap_with_spin_orbit_eV": 3.79, "magnetic_order": "none"}, "notes_on_the_results": {"on_the_method": {"known_error": "In our tests on ten ionic halides to which it gave 4 to 6 eV, HSE06 was 1.1 to 2.6 eV narrower than the measured band gap."}}, "run_times": {"this_property": ["HSE06 single point with band energies (9 atoms, 16 k-points, bands at 2 k-points): 18 s on 16 vCPUs (Intel Xeon).", "HSE06 single point (9 atoms, 16 k-points): 13 s on 16 vCPUs (Intel Xeon).", "HSE06+SOC single point (9 atoms, 16 k-points): 75 s on 16 vCPUs (Intel Xeon).", "Together these used 28 vCPU-minutes."]}}